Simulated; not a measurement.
{"step": "Al(CH3)Cl* → AlCl* + CH3*", "face": "NiAl(110)", "about": "Part of a network of reactions for the thermal atomic layer deposition of NiAl on itself. The slab was cut from the crystal at rev-vdW-DF2's lattice (a = 2.881 Å), and is 6.2 Å thick, with its lowest 50% of atoms held and Al and Ni outermost. In rev-vdW-DF2 it had the lowest surface energy of 8 endings of 5 low-index faces that aren't polar, each in its smallest cell, at chemical potentials midway between those of the film's equilibria with its two neighbouring solids. In rev-vdW-DF2's tests of this slab with Cl, CO and an adatom, a finer k-mesh than the energies' moved an energy of adsorption by up to 0.02 eV (1.2%), a wider cell (where the site was the same) by 0.01 eV (1.1%), and more held layers by 0.04 eV (2.9%), where the percentages are of those energies' mean size.", "method": "Plane-wave PAW DFT in our DFT code. rev-vdW-DF2 made the structures and vibrations, from starts that learned potentials proposed, and r²SCAN+rVV10, optB88-vdW and RPBE are single points on those structures. optB88-vdW is close kin to rev-vdW-DF2, so their agreement shows little, and RPBE has no dispersion, so it binds large fragments too weakly. A star marks what is adsorbed. Each fragment is alone in its cell on a clean face, where a film that grows is crowded and rough. Energies are electronic, with no zero-point energy unless they say so. The slab is Al32Ni32, with its lowest 32 atoms held, in a cell of 0.94 nm² by 22.5 Å, with a dipole correction. Its k-mesh is 2×2 shifted for structures and 3×3 for energies, which are extrapolated from a Gaussian smearing of 0.2 eV. Each energy had a search for lower electronic states. rev-vdW-DF2's also tested for a magnet, and the other methods have spin only where it found one. Wavenumbers are with the slab held still, so by the reduced mass the stretch of a bond to one of its atoms is too low, by up to about half where that atom is much the lighter. Reactants and products are each at their lowest found, and apart, from runs that aren't among those timed here. Atoms count as bonded within 1.22 times the sum of their covalent radii plus 0.1 Å, and hollows of different stacking aren't told apart.", "search": "The learned potential PET-MAD began 18 scans and 40 guesses with the bonds half made, and refined the lowest, which it also tried at 24 other places. Another learned potential climbed from 32 copies of the lowest tops. DFT tried 2 of the lowest paths, and a lower one may exist. Moves between sites and conformers are taken to be faster than the step. One calculator jumped between all these structures, which is the likely cause of any warning on its trajectory's energy.", "known_errors": ["Against 15 barriers of small molecules on Ru, Rh, Ir and NiAl, derived from measurements (three are those of functionals that match molecular beams, one of them RPBE), the mean absolute error was 0.41 eV (46% of the mean size) in rev-vdW-DF2, 0.50 (55%) in r²SCAN+rVV10, 0.35 (39%) in optB88-vdW and 0.16 (18%) in RPBE. On average rev-vdW-DF2 put the 7 from the gas 0.56 eV (77%) too low, the 5 splittings on the surface 0.29 eV (31%) too low and the 3 recombinations 0.28 eV (22%) too high. In rev-vdW-DF2, 29 differences between them of over 0.2 eV (0.87 on average) were 58% off, and 86% had the right sign. So rev-vdW-DF2 missed our pass mark (0.2 eV and 25%, with differences under 50% off and 85% right in sign). RPBE met it. Trends between faces are barely tested. No measured case had a halogen, a precursor or a large ligand, or was on Mo or a silicide.", "In all 26 whole reactions that were checked against tabulated enthalpies (of metal halides, carbonyls and RuO₄), all four methods put the way from the gaseous precursor to the film too far uphill, by a mean 1.6 to 1.9 eV a molecule (47% to 57% of the mean size). Their spread doesn't show this error, and how it's shared among the steps is unknown.", "A random 162 steps were searched again on PET-MAD alone, about three times as hard and from another seed. In rev-vdW-DF2 its top was over 0.1 eV lower (about 14% of a typical barrier) in 24, and that much higher in 11. Only 10 of the lower ones were converged saddles that lead to the products, and those were at most 0.5 eV lower.", "As a test of the program alone, VASP made r²SCAN+rVV10 single points on the same structures for 1099 steps of smaller fragments without spin. Its barriers differed from our DFT code's by a mean 0.004 eV (0.6% of their mean size), and by at most 0.03."], "outcome": "The top is a saddle that was converged on DFT's forces, with a negative curvature along its mode. DFT relaxations from its two sides gave the structures before and after it. Those could stop at 0.05 eV/Å, so either may be a shelf and no true minimum.", "top_above_the_reactants_eV": {"rev-vdW-DF2": 0.76, "r²SCAN+rVV10": 0.73, "optB88-vdW": 0.78, "RPBE": 0.86, "range": "0.13 eV, 17% of their mean size (0.05 eV without RPBE)"}, "reaction_energy_eV": {"rev-vdW-DF2": 0.58, "r²SCAN+rVV10": 0.43, "optB88-vdW": 0.68, "RPBE": 0.68, "range": "0.25 eV, 42% of their mean size (0.25 eV without RPBE)", "signs": "agree"}, "rates": {"about": "By transition-state theory, at kT/h over the highest in free energy of the top and the two sides, with no tunnelling, diffusion or count of equivalent paths. Where two fragments meet, a constant is per site, and is to be multiplied by both coverages. The adsorbate's atoms vibrate harmonically on a rigid slab, with imaginary modes and those under 50 cm⁻¹ raised to that, which understates the entropy of what is loosely bound.", "°C": [200, 300, 400], "forward": {"rev-vdW-DF2_zero_point_change_to_the_top_eV": -0.02, "rev-vdW-DF2_prefactor_over_the_top_at_300_°C_per_s": "9.4e+11", "log10_rate_constant_per_s": {"rev-vdW-DF2": [4.1, 5.5, 6.4], "r²SCAN+rVV10": [4.4, 5.7, 6.7], "optB88-vdW": [3.9, 5.3, 6.3], "RPBE": [3.1, 4.7, 5.8], "range": [1.3, 1.0, 0.9], "range_without_RPBE": [0.5, 0.4, 0.4]}}, "backward": {"rev-vdW-DF2_zero_point_change_to_the_top_eV": 0.0, "rev-vdW-DF2_prefactor_over_the_top_at_300_°C_per_s": "6.0e+12", "log10_rate_constant_per_s": {"rev-vdW-DF2": [10.9, 11.2, 11.5], "r²SCAN+rVV10": [9.6, 10.2, 10.6], "optB88-vdW": [11.7, 11.9, 12.1], "RPBE": [10.9, 11.3, 11.5], "range": [2.1, 1.7, 1.5], "range_without_RPBE": [2.1, 1.7, 1.5]}}}, "in_rev-vdW-DF2": {"apart": {"Al(CH3)Cl*": "Al to 2 Al and 2 Ni; Cl to 1 Al", "AlCl*": "Al to 2 Al and 2 Ni", "CH3*": "C to 1 Al and 2 Ni"}, "along_the_path": {"before": {"eV_against_the_top_on_the_structures_mesh": -0.77, "parting_Al1–C2_Å": 1.96, "bonded": "Al to 2 Al and 2 Ni; Cl to 1 Al"}, "top": {"eV_against_the_top_on_the_structures_mesh": 0.0, "parting_Al1–C2_Å": 2.99, "bonded": "Al to 2 Al and 2 Ni; C to 1 Al"}, "after": {"eV_against_the_top_on_the_structures_mesh": -0.07, "parting_Al1–C2_Å": 3.35, "bonded": "Al to 2 Al and 2 Ni; C to 1 Al and 1 Ni"}}, "at_the_top": {"bonds_to_the_slab_Å": {"Al1–Ni(s)": [2.35, 2.36], "Al1–Al(s)": [2.75, 2.75], "C2–Al(s)": [2.08]}, "own_bonds_Å": {"C2–H3": 1.1, "C2–H4": 1.11, "C2–H5": 1.1, "Al1–Cl6": 2.11}, "bader_charge_e": 0.05, "bader_charges_e": {"Al1": 1.52, "C2": -0.68, "H3": 0.0, "H4": -0.01, "H5": 0.02, "Cl6": -0.8}, "work_function_eV": {"clean": 4.89, "with_it": 5.05}, "d_band_centre_of_the_bonded_atoms_when_clean_eV": -1.53, "largest_move_of_a_slab_atom_Å": 0.15, "wavenumbers_cm-1": "76i 48 68 112 148 159 186 218 389 550 564 605 1170 1357 1366 2810 2923 2990", "structure_Å": "Al1 0.00 0.00 1.75; C2 -2.22 1.98 2.04; H3 -1.35 2.07 2.72; H4 -2.65 3.01 2.01; H5 -2.99 1.34 2.51; Cl6 0.19 -0.14 3.84; Al(s) 1.68 -1.21 -0.07; Al(s) -1.83 1.26 0.13; Ni(s) -0.87 -1.12 -0.13; Ni(s) 0.78 1.16 -0.16"}}, "run_times": ["a search for a fragment's poses with the learned potential PET-MAD (70 atoms): 446 s on 16 vCPUs (AMD EPYC).", "a search for a step's saddles with the learned potential PET-MAD (70 atoms): 700 s on 16 vCPUs (AMD EPYC).", "rev-vdW-DF2 search for a saddle and its ends in our DFT code, with the learned potential PET-MAD choosing the steps (70 atoms): 461 s on 16 vCPUs (AMD EPYC).", "rev-vdW-DF2 relaxation of a slab in our DFT code (64 atoms): 23 s on 16 vCPUs (AMD EPYC).", "rev-vdW-DF2 single point on a slab in our DFT code, with a search for lower electronic states, 3 runs (64 to 70 atoms): 11 to 215 s each on 16 vCPUs (AMD EPYC).", "r²SCAN+rVV10 single point on a slab in our DFT code, with a search for lower electronic states, 2 runs (64 to 70 atoms): 71 to 111 s each on 16 vCPUs (AMD EPYC).", "optB88-vdW single point on a slab in our DFT code, with a search for lower electronic states, 2 runs (64 to 70 atoms): 18 to 50 s each on 16 vCPUs (AMD EPYC).", "RPBE single point on a slab in our DFT code, with a search for lower electronic states, 2 runs (64 to 70 atoms): 17 to 29 s each on 16 vCPUs (AMD EPYC).", "searches for saddles and their ends with a learned potential, and not DFT (70 atoms): 21 s on one shared H100.", "rev-vdW-DF2 force constants of an adsorbate by finite differences in our DFT code (70 atoms): 397 s on 16 vCPUs (AMD EPYC)."]}